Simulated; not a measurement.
{"formula": "C6H12Cl4N2O2Sn", "space_group": "P-1", "property": "Mössbauer parameters", "of": {"nucleus": "119Sn"}, "method": {"name": "r²SCAN+rVV10", "program": "dft", "known_error": "In our tests its isomer shifts missed 27 measured ones by 0.12 mm/s on average, and its splittings were typically a quarter off, and too large for tin(II)."}, "notes": ["The parameters are for atoms at rest. Velocities are for the γ ray of 23.87 keV. The splitting has the sign of eQVzz, for the excited level's tabulated quadrupole moment Q of −132 mb (Stone, IAEA, INDC(NDS)-0833, 2021).", "The isomer shift is against CaSnO₃ or SnO₂, from the density at the nucleus by a straight line that is fitted to the measured shifts of 27 sites. How well it ranks similar crystals hasn't been tested.", "Spin–orbit coupling is left out, which can move the gradients at and beside Sn. In our tests it moved some heavy elements' by next to nothing, and Bi's in Bi₂Se₃ by over half.", "The remaining notes are on the crystal's structure and ground state.", "In a crystal of molecules, the gap in r²SCAN+rVV10 was typically 35 to 45% narrower than by G₀W₀ in our tests."], "values": {"sites": {"Sn": {"isomer_shift_mm_per_s": 1.14, "quadrupole_splitting_mm_per_s": 2.33, "Vzz_1e21_V_per_m2": -27.7, "asymmetry": 0.31, "Vzz_axis": "towards a neighbouring C"}}}, "structure": {"cell": {"a": 7.247, "b": 9.042, "c": 10.298, "alpha": 91.74, "beta": 104.95, "gamma": 97.28}, "sites": [["N", "2i", 0.0429, 0.3521, 0.2512], ["N", "2i", 0.3237, 0.0259, 0.6103], ["H", "2i", 0.0125, 0.2397, 0.2522], ["H", "2i", 0.0596, 0.5901, 0.8024], ["H", "2i", 0.2101, 0.0115, 0.6515], ["H", "2i", 0.2482, 0.8801, 0.0369], ["H", "2i", 0.2772, 0.687, 0.0312], ["H", "2i", 0.3069, 0.2099, 0.3714], ["H", "2i", 0.315, 0.9757, 0.5188], ["H", "2i", 0.3331, 0.6968, 0.5849], ["H", "2i", 0.397, 0.3659, 0.4877], ["H", "2i", 0.3954, 0.5332, 0.6671], ["H", "2i", 0.4052, 0.104, 0.8629], ["H", "2i", 0.4315, 0.2779, 0.7965], ["Sn", "2i", 0.1104, 0.7475, 0.2262], ["C", "2i", 0.2195, 0.4191, 0.3042], ["C", "2i", 0.2969, 0.7878, 0.0963], ["C", "2i", 0.3665, 0.328, 0.3811], ["C", "2i", 0.4445, 0.6503, 0.6575], ["C", "2i", 0.5017, 0.8243, 0.1845], ["C", "2i", 0.4862, 0.1046, 0.6789], ["O", "2i", 0.2706, 0.5568, 0.2977], ["O", "2i", 0.3705, 0.8752, 0.3711], ["Cl", "2i", 0.0109, 0.2879, 0.5792], ["Cl", "2i", 0.0192, 0.0081, 0.8022], ["Cl", "2i", 0.1754, 0.3987, 0.9217], ["Cl", "2i", 0.4678, 0.745, 0.8186]], "relaxed_in": "r²SCAN+rVV10", "starting_structure": "a measured one from the Crystallography Open Database"}, "ground_state": {"method": "r²SCAN+rVV10", "program": "dft", "energy_above_hull_meV_per_atom": 160, "magnetic_order": "none"}, "notes_on_the_results": {"notes": ["By Löwdin's projections, Sn's valence shell holds 1.07 s and 1.62 p electrons, of which the p orbital along the axis of Vzz holds 0.62 electrons, and the two across it 0.50 each on average. These counts move charge from anions to cations, so they compare only between sites with like neighbours, and to about 0.03 electron. In our tests an imbalance of under 0.2 electron followed the gradient poorly. In a few test crystals an s electron was worth about +3.6 mm/s of shift, and a p electron −0.4."]}, "run_times": {"this_property": ["r²SCAN+rVV10 single point with electric field gradients (54 atoms, 72 k-points): 30 s on 16 vCPUs (Intel Xeon).", "r²SCAN+rVV10 single point (54 atoms, 72 k-points): 40 s on 16 vCPUs (AMD EPYC).", "Together these used 19 vCPU-minutes."]}}